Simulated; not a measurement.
{"material": "amorphous Ta₀.₇Sr₀.₃O₂.₀₅ on Ge", "family": "amorphous insulators on silicon, germanium and other cubic channels", "design": {"channel": "Ge", "host": "Ta", "guest": "Sr", "share": 0.3, "nitrogen": 0}, "what": "one periodic stack of amorphous Ta₀.₇Sr₀.₃O₂.₀₅ and Ge(001), with two interfaces", "formula": "Sr12Ta28Ge88O98", "method": "A stack is periodic, with two abrupt interfaces on Ge(001), and has no native oxide, interlayer, hydrogen or fixed charge. The insulator has just enough extra anions to take the electrons of the faces' cut bonds. The insulator was melted and quenched between the faces by the learned potential PET-MAD, with every mass set to 25 u, under restraints that keep the channel whole, its back bonds free of anions, the anions apart and the film unpolarised. Then r²SCAN relaxed it for up to about eight steps at one k-point, with the channel's inner planes held, and lined up the two sides by the potentials at their atoms. The insulator's edges are medians over 6 cells of the glass alone, which PET-MAD quenched and r²SCAN relaxed. They are from PBE0 with 1/ε∞ of exact exchange, in one snapshot of PET-MAD's zero-point and 300 K vibrations. The channel's edges are HSE06's at r²SCAN's lattice, with the valence edge raised as spin–orbit coupling raises r²SCAN's. The code is our DFT code, but for the channel's lattice and spin–orbit shift and the glass's ε∞, which are VASP's.", "check_against_measurements": {"summary": "This method failed its check, against internal photoemission from one group on 12 channels and photoemission from seven groups on silicon. Between channels, a change in the insulator's conduction edge over the channel's valence edge was 0.68 eV off (root mean square), where 0.5 was allowed and predicting no change gives 0.70. A change of insulator was 0.69 eV off for electrons, against 0.64, and 0.87 for holes, against 0.92. Without silica, both were about twice as far off as predicting no change. Against internal photoemission, the conduction edges of insulators other than silica lay 0.5 eV too low on silicon, on average, and 0.5 eV too high on germanium. Barriers for holes were 0.7 eV too high on average, and Al₂O₃'s and HfO₂'s on silicon 0.9 to 2.3 eV too high. Nine of the alloy channels weren't compared, SiGe among them. The channel's gap, which the barrier for electrons subtracts, is unchecked, as are the density, the permittivity and the bonds.", "properties": {}}, "caveats": ["The potential feels no long-range field, and it sets where the ions near the interface end up, and so the interface's dipole. Melting eight pairs again in r²SCAN moved their mean barriers by up to 0.7 eV, and the standard errors leave that out.", "A stack has a gap if r²SCAN gives it over 0.3 eV at its one k-point. The others are averaged in, and the mean is unsound if they are the majority.", "By our own rule, a cell is partly crystallised if its cations' strongest Bragg peak is over half a perfect crystal's. Glassy ones have 0.15 to 0.4 of it, and some lie between.", "The hybrid's gaps of these glasses can miss those of real films by about 2 eV either way. Silica's is 9.9 eV against a measured 8.9 (Afanas'ev and Stesmans, 2000)."], "this_stack": {"electron_barrier_ev": 1.769, "hole_barrier_ev": 3.742, "r2scan_gap_at_one_k_point_ev": 0.682}, "mean_of_all_stacks": {"electron_barrier_ev": 2.226, "hole_barrier_ev": 3.285, "percent_with_a_gap": 100.0}, "partly_crystallised": false, "strongest_bragg_peak_of_the_cations": 0.182, "mean_atom_of_the_channel_faces": {"bonds_to_insulator_anions": 2.188, "bonds_to_insulator_cations": 0.0, "bonds_along_the_face": 0.0, "share_with_under_four_bonds": 0.0}, "largest_force_left_ev_angstrom": 0.263, "quench_ps": 13.8, "structure_from_learned_potential": {"lattice_angstrom": [[11.361, 0.0, 0.0], [0.0, 11.361, 0.0], [0.0, 0.0, 36.17]], "sites_fractional": [["Ge", 0.9759, 0.9908, 0.3927], ["Ge", 0.2657, 0.2812, 0.3988], ["Ge", 0.0273, 0.5526, 0.3987], ["Ge", 0.2476, 0.738, 0.3852], ["Ge", 0.3775, 0.9655, 0.4133], ["Ge", 0.7498, 0.2642, 0.3973], ["Ge", 0.4889, 0.4722, 0.3945], ["Ge", 0.7713, 0.7777, 0.3851], ["Ge", 0.1231, 0.3878, 0.359], ["Ge", 0.3666, 0.1177, 0.3611], ["Ge", 0.1198, 0.879, 0.3538], ["Ge", 0.3839, 0.6152, 0.3522], ["Ge", 0.6227, 0.3662, 0.3531], ["Ge", 0.8716, 0.1365, 0.3547], ["Ge", 0.6065, 0.8966, 0.3588], ["Ge", 0.8847, 0.6311, 0.3515], ["Ge", 0.0031, 0.2558, 0.3169], ["Ge", 0.2479, 0.003, 0.3159], ["Ge", 0.0044, 0.7542, 0.3125], ["Ge", 0.2496, 0.4977, 0.3148], ["Ge", 0.4954, 0.24, 0.3165], ["Ge", 0.7468, 0.0015, 0.3162], ["Ge", 0.5072, 0.754, 0.3161], ["Ge", 0.7496, 0.4992, 0.3155], ["Ge", 0.125, 0.125, 0.2748], ["Ge", 0.375, 0.375, 0.2748], ["Ge", 0.125, 0.625, 0.2748], ["Ge", 0.375, 0.875, 0.2748], ["Ge", 0.625, 0.125, 0.2748], ["Ge", 0.875, 0.375, 0.2748], ["Ge", 0.625, 0.625, 0.2748], ["Ge", 0.875, 0.875, 0.2748], ["Ge", 0.0, 0.0, 0.2356], ["Ge", 0.25, 0.25, 0.2356], ["Ge", 0.0, 0.5, 0.2356], ["Ge", 0.25, 0.75, 0.2356], ["Ge", 0.5, 0.0, 0.2356], ["Ge", 0.75, 0.25, 0.2356], ["Ge", 0.5, 0.5, 0.2356], ["Ge", 0.75, 0.75, 0.2356], ["Ge", 0.125, 0.375, 0.1963], ["Ge", 0.375, 0.125, 0.1963], ["Ge", 0.125, 0.875, 0.1963], ["Ge", 0.375, 0.625, 0.1963], ["Ge", 0.625, 0.375, 0.1963], ["Ge", 0.875, 0.125, 0.1963], ["Ge", 0.625, 0.875, 0.1963], ["Ge", 0.875, 0.625, 0.1963], ["Ge", 0.0, 0.25, 0.157], ["Ge", 0.25, 0.0, 0.157], ["Ge", 0.0, 0.75, 0.157], ["Ge", 0.25, 0.5, 0.157], ["Ge", 0.5, 0.25, 0.157], ["Ge", 0.75, 0.0, 0.157], ["Ge", 0.5, 0.75, 0.157], ["Ge", 0.75, 0.5, 0.157], ["Ge", 0.125, 0.125, 0.1178], ["Ge", 0.375, 0.375, 0.1178], ["Ge", 0.125, 0.625, 0.1178], ["Ge", 0.375, 0.875, 0.1178], ["Ge", 0.625, 0.125, 0.1178], ["Ge", 0.875, 0.375, 0.1178], ["Ge", 0.625, 0.625, 0.1178], ["Ge", 0.875, 0.875, 0.1178], ["Ge", 0.0011, 0.9977, 0.0811], ["Ge", 0.2515, 0.2518, 0.0798], ["Ge", 0.997, 0.5044, 0.075], ["Ge", 0.2536, 0.7452, 0.0785], ["Ge", 0.5054, 0.9952, 0.0762], ["Ge", 0.7482, 0.2544, 0.0783], ["Ge", 0.5056, 0.4952, 0.0795], ["Ge", 0.7542, 0.7449, 0.0759], ["Ge", 0.1325, 0.3771, 0.0395], ["Ge", 0.3738, 0.1266, 0.0415], ["Ge", 0.1088, 0.8595, 0.0432], ["Ge", 0.3669, 0.6001, 0.0416], ["Ge", 0.6246, 0.3735, 0.0371], ["Ge", 0.8849, 0.1329, 0.0444], ["Ge", 0.6288, 0.8646, 0.0345], ["Ge", 0.879, 0.6303, 0.0305], ["Ge", 0.0412, 0.2189, 0.0046], ["Ge", 0.2285, 0.0029, 0.0114], ["Ge", 0.9728, 0.7948, 0.9868], ["Ge", 0.2519, 0.4742, 0.9911], ["Ge", 0.4701, 0.2701, 0.0007], ["Ge", 0.7827, 0.9952, 0.0057], ["Ge", 0.5136, 0.7001, 0.0015], ["Ge", 0.7353, 0.5002, 0.9926], ["O", 0.1829, 0.944, 0.7248], ["Ta", 0.0204, 0.607, 0.4934], ["O", 0.317, 0.4413, 0.6718], ["O", 0.9549, 0.6353, 0.6035], ["O", 0.6735, 0.4001, 0.8487], ["O", 0.3258, 0.0235, 0.8768], ["O", 0.5888, 0.4459, 0.9185], ["O", 0.2285, 0.624, 0.976], ["Ta", 0.4103, 0.1543, 0.7023], ["O", 0.0362, 0.9532, 0.7861], ["O", 0.8574, 0.019, 0.8344], ["Ta", 0.8691, 0.9966, 0.7802], ["O", 0.4454, 0.9638, 0.5562], ["O", 0.3777, 0.3808, 0.9815], ["O", 0.903, 0.6661, 0.7824], ["Ta", 0.7217, 0.3723, 0.8982], ["O", 0.4565, 0.012, 0.6872], ["Ta", 0.168, 0.0433, 0.7645], ["O", 0.9559, 0.3517, 0.5847], ["O", 0.7233, 0.0289, 0.6797], ["O", 0.2806, 0.8079, 0.9038], ["O", 0.1312, 0.3522, 0.7127], ["O", 0.642, 0.9698, 0.6071], ["O", 0.4953, 0.5647, 0.8597], ["O", 0.6995, 0.647, 0.9086], ["Sr", 0.4453, 0.4823, 0.7222], ["O", 0.2953, 0.2839, 0.8862], ["O", 0.1924, 0.5523, 0.575], ["O", 0.4301, 0.575, 0.79], ["Ta", 0.7415, 0.5373, 0.4439], ["O", 0.6485, 0.2176, 0.8983], ["Ta", 0.1587, 0.3243, 0.7664], ["O", 0.2327, 0.9864, 0.4306], ["O", 0.9207, 0.9459, 0.9866], ["O", 0.7389, 0.0787, 0.9658], ["O", 0.3675, 0.8098, 0.4082], ["O", 0.08, 0.2021, 0.6424], ["O", 0.8559, 0.8626, 0.7486], ["O", 0.4146, 0.1925, 0.8264], ["O", 0.7342, 0.9898, 0.8986], ["O", 0.2434, 0.5415, 0.8561], ["O", 0.2405, 0.0248, 0.8114], ["O", 0.5735, 0.7401, 0.56], ["O", 0.8598, 0.4913, 0.8879], ["O", 0.7546, 0.5464, 0.4932], ["O", 0.2857, 0.1932, 0.6697], ["O", 0.9801, 0.5189, 0.5358], ["O", 0.9552, 0.5558, 0.4445], ["O", 0.1357, 0.1048, 0.9862], ["Ta", 0.5738, 0.4975, 0.8191], ["Ta", 0.4336, 0.8956, 0.8785], ["O", 0.5114, 0.2839, 0.6989], ["O", 0.3091, 0.9045, 0.9811], ["Sr", 0.3378, 0.6635, 0.5371], ["O", 0.8596, 0.1, 0.6061], ["O", 0.184, 0.2563, 0.8149], ["Sr", 0.9368, 0.0839, 0.9205], ["O", 0.0761, 0.4486, 0.7804], ["O", 0.079, 0.8594, 0.6024], ["Ta", 0.1588, 0.0973, 0.4644], ["Ta", 0.2418, 0.1507, 0.8532], ["O", 0.0733, 0.175, 0.7553], ["O", 0.0671, 0.0812, 0.5056], ["Sr", 0.7221, 0.2244, 0.7081], ["O", 0.0528, 0.7354, 0.6755], ["Ta", 0.76, 0.7436, 0.7829], ["Sr", 0.0056, 0.5522, 0.832], ["O", 0.1764, 0.6172, 0.4959], ["O", 0.777, 0.8774, 0.5515], ["O", 0.8606, 0.8901, 0.4084], ["O", 0.6858, 0.5943, 0.8026], ["Ta", 0.7189, 0.9325, 0.8493], ["Ta", 0.3201, 0.6453, 0.8225], ["O", 0.6548, 0.7274, 0.7449], ["Ta", 0.7831, 0.9741, 0.636], ["O", 0.598, 0.9531, 0.5079], ["O", 0.3626, 0.7962, 0.8375], ["Sr", 0.6923, 0.9831, 0.4492], ["O", 0.9477, 0.9475, 0.6553], ["O", 0.9675, 0.7241, 0.8773], ["Ta", 0.2607, 0.7724, 0.9532], ["Ta", 0.8682, 0.6555, 0.9115], ["O", 0.9918, 0.2698, 0.961], ["Sr", 0.6109, 0.928, 0.7269], ["O", 0.1049, 0.0963, 0.8741], ["O", 0.3477, 0.8284, 0.4999], ["O", 0.5237, 0.1854, 0.9631], ["O", 0.5048, 0.9757, 0.922], ["O", 0.1435, 0.6519, 0.412], ["O", 0.7417, 0.6961, 0.4272], ["Ta", 0.6164, 0.0926, 0.9304], ["O", 0.5334, 0.1304, 0.7526], ["O", 0.8617, 0.7591, 0.9524], ["Ta", 0.443, 0.2384, 0.7801], ["O", 0.0974, 0.8113, 0.9559], ["O", 0.9587, 0.7471, 0.5084], ["O", 0.3262, 0.3639, 0.7636], ["Ta", 0.4192, 0.968, 0.504], ["O", 0.477, 0.9854, 0.4496], ["O", 0.6958, 0.1758, 0.431], ["O", 0.7546, 0.7772, 0.8411], ["O", 0.0802, 0.4129, 0.8854], ["O", 0.5783, 0.5109, 0.4341], ["O", 0.8018, 0.8049, 0.6308], ["Ta", 0.1918, 0.3449, 0.666], ["Sr", 0.0503, 0.7584, 0.7416], ["Ta", 0.9759, 0.7848, 0.6344], ["O", 0.8421, 0.297, 0.6589], ["O", 0.7901, 0.42, 0.9533], ["O", 0.1718, 0.4212, 0.9472], ["O", 0.6108, 0.595, 0.9761], ["O", 0.7081, 0.9268, 0.7918], ["O", 0.371, 0.53, 0.9183], ["Sr", 0.1283, 0.8775, 0.8512], ["O", 0.3805, 0.3776, 0.4145], ["Sr", 0.1564, 0.0013, 0.6564], ["O", 0.8716, 0.2814, 0.9031], ["Ta", 0.0463, 0.5063, 0.5872], ["O", 0.3023, 0.0834, 0.4949], ["Sr", 0.7848, 0.6635, 0.5509], ["Ta", 0.5332, 0.6097, 0.9167], ["Ta", 0.9335, 0.2414, 0.6222], ["O", 0.4417, 0.7163, 0.9572], ["O", 0.193, 0.2459, 0.4413], ["O", 0.5509, 0.3694, 0.7825], ["Ta", 0.9756, 0.4014, 0.9264], ["Ta", 0.6123, 0.8971, 0.5591], ["O", 0.0945, 0.4381, 0.635], ["O", 0.1845, 0.6923, 0.7995], ["O", 0.553, 0.9582, 0.8473], ["O", 0.0164, 0.0559, 0.4344], ["Sr", 0.9823, 0.9334, 0.5427], ["O", 0.8019, 0.4004, 0.4189], ["O", 0.9745, 0.5608, 0.9429], ["O", 0.3114, 0.1474, 0.7484], ["O", 0.8262, 0.1254, 0.7556], ["Ta", 0.2505, 0.4344, 0.8995], ["O", 0.5149, 0.7584, 0.8931]]}, "structure_after_r2scan": {"lattice_angstrom": [[11.361, 0.0, 0.0], [0.0, 11.361, 0.0], [0.0, 0.0, 36.17]], "sites_fractional": [["Ge", 0.975, 0.9948, 0.3905], ["Ge", 0.2652, 0.2861, 0.3968], ["Ge", 0.0252, 0.5566, 0.3944], ["Ge", 0.2448, 0.7411, 0.3822], ["Ge", 0.3707, 0.969, 0.4112], ["Ge", 0.7466, 0.2661, 0.3946], ["Ge", 0.4877, 0.4759, 0.3924], ["Ge", 0.7703, 0.7824, 0.3814], ["Ge", 0.1227, 0.3898, 0.3575], ["Ge", 0.3615, 0.1208, 0.3604], ["Ge", 0.1178, 0.8825, 0.3525], ["Ge", 0.3836, 0.6191, 0.351], ["Ge", 0.6188, 0.3673, 0.3518], ["Ge", 0.8715, 0.14, 0.3534], ["Ge", 0.6064, 0.9004, 0.3567], ["Ge", 0.8817, 0.6334, 0.3491], ["Ge", 0.004, 0.2564, 0.3154], ["Ge", 0.2479, 0.0037, 0.3146], ["Ge", 0.0054, 0.7553, 0.3112], ["Ge", 0.2511, 0.4991, 0.3138], ["Ge", 0.4933, 0.2395, 0.3153], ["Ge", 0.7487, 0.0024, 0.3149], ["Ge", 0.508, 0.7558, 0.3148], ["Ge", 0.7482, 0.4978, 0.3144], ["Ge", 0.125, 0.125, 0.2748], ["Ge", 0.375, 0.375, 0.2748], ["Ge", 0.125, 0.625, 0.2748], ["Ge", 0.375, 0.875, 0.2748], ["Ge", 0.625, 0.125, 0.2748], ["Ge", 0.875, 0.375, 0.2748], ["Ge", 0.625, 0.625, 0.2748], ["Ge", 0.875, 0.875, 0.2748], ["Ge", 0.0, 0.0, 0.2356], ["Ge", 0.25, 0.25, 0.2356], ["Ge", 0.0, 0.5, 0.2356], ["Ge", 0.25, 0.75, 0.2356], ["Ge", 0.5, 0.0, 0.2356], ["Ge", 0.75, 0.25, 0.2356], ["Ge", 0.5, 0.5, 0.2356], ["Ge", 0.75, 0.75, 0.2356], ["Ge", 0.125, 0.375, 0.1963], ["Ge", 0.375, 0.125, 0.1963], ["Ge", 0.125, 0.875, 0.1963], ["Ge", 0.375, 0.625, 0.1963], ["Ge", 0.625, 0.375, 0.1963], ["Ge", 0.875, 0.125, 0.1963], ["Ge", 0.625, 0.875, 0.1963], ["Ge", 0.875, 0.625, 0.1963], ["Ge", 0.0, 0.25, 0.157], ["Ge", 0.25, 0.0, 0.157], ["Ge", 0.0, 0.75, 0.157], ["Ge", 0.25, 0.5, 0.157], ["Ge", 0.5, 0.25, 0.157], ["Ge", 0.75, 0.0, 0.157], ["Ge", 0.5, 0.75, 0.157], ["Ge", 0.75, 0.5, 0.157], ["Ge", 0.125, 0.125, 0.1178], ["Ge", 0.375, 0.375, 0.1178], ["Ge", 0.125, 0.625, 0.1178], ["Ge", 0.375, 0.875, 0.1178], ["Ge", 0.625, 0.125, 0.1178], ["Ge", 0.875, 0.375, 0.1178], ["Ge", 0.625, 0.625, 0.1178], ["Ge", 0.875, 0.875, 0.1178], ["Ge", 0.9986, 0.9992, 0.081], ["Ge", 0.25, 0.2527, 0.0799], ["Ge", 0.9949, 0.5052, 0.0753], ["Ge", 0.2502, 0.7474, 0.0783], ["Ge", 0.5029, 0.9972, 0.0767], ["Ge", 0.7465, 0.2554, 0.0785], ["Ge", 0.5037, 0.4958, 0.0792], ["Ge", 0.7531, 0.7456, 0.0757], ["Ge", 0.1289, 0.3772, 0.0392], ["Ge", 0.3696, 0.1254, 0.0409], ["Ge", 0.104, 0.8606, 0.042], ["Ge", 0.363, 0.601, 0.0414], ["Ge", 0.6177, 0.3689, 0.0363], ["Ge", 0.8797, 0.1328, 0.0436], ["Ge", 0.6261, 0.8676, 0.0347], ["Ge", 0.8753, 0.6297, 0.0292], ["Ge", 0.0355, 0.2194, 0.0046], ["Ge", 0.221, 0.0062, 0.0111], ["Ge", 0.9654, 0.7949, 0.9865], ["Ge", 0.2497, 0.4762, 0.9921], ["Ge", 0.4625, 0.2673, 0.9995], ["Ge", 0.7765, 0.9971, 0.0048], ["Ge", 0.5067, 0.7057, 0.0038], ["Ge", 0.7275, 0.4979, 0.993], ["O", 0.1783, 0.9281, 0.7284], ["Ta", 0.0047, 0.6078, 0.4896], ["O", 0.2934, 0.4213, 0.6721], ["O", 0.9677, 0.6155, 0.6034], ["O", 0.6598, 0.4072, 0.8469], ["O", 0.3154, 0.0138, 0.8792], ["O", 0.5768, 0.4485, 0.917], ["O", 0.2214, 0.6269, 0.976], ["Ta", 0.4095, 0.1487, 0.7071], ["O", 0.0256, 0.9376, 0.7886], ["O", 0.832, 0.046, 0.8253], ["Ta", 0.8646, 0.0054, 0.7743], ["O", 0.4579, 0.9828, 0.552], ["O", 0.3707, 0.3774, 0.9796], ["O", 0.893, 0.6581, 0.7802], ["Ta", 0.71, 0.3755, 0.8963], ["O", 0.4656, 0.0109, 0.6911], ["Ta", 0.1571, 0.0273, 0.7679], ["O", 0.9766, 0.3282, 0.5712], ["O", 0.7424, 0.0228, 0.668], ["O", 0.2748, 0.8017, 0.9038], ["O", 0.0956, 0.325, 0.71], ["O", 0.6441, 0.9697, 0.603], ["O", 0.4588, 0.5569, 0.8522], ["O", 0.6884, 0.6479, 0.9088], ["Sr", 0.4243, 0.4716, 0.7223], ["O", 0.2761, 0.2811, 0.8869], ["O", 0.196, 0.5276, 0.5696], ["O", 0.4135, 0.5837, 0.7838], ["Ta", 0.7439, 0.5412, 0.4406], ["O", 0.6372, 0.2213, 0.8968], ["Ta", 0.125, 0.3013, 0.7628], ["O", 0.2266, 0.9866, 0.4297], ["O", 0.9122, 0.9459, 0.9852], ["O", 0.7305, 0.0728, 0.963], ["O", 0.3636, 0.8135, 0.4059], ["O", 0.0901, 0.1737, 0.6366], ["O", 0.8582, 0.863, 0.7462], ["O", 0.4083, 0.1846, 0.8332], ["O", 0.7288, 0.9994, 0.8927], ["O", 0.2256, 0.5374, 0.8561], ["O", 0.2363, 0.0101, 0.8129], ["O", 0.5829, 0.7431, 0.5569], ["O", 0.8476, 0.4919, 0.8868], ["O", 0.7714, 0.5574, 0.4898], ["O", 0.2779, 0.1765, 0.6738], ["O", 0.973, 0.522, 0.5337], ["O", 0.9493, 0.56, 0.4395], ["O", 0.1294, 0.1074, 0.9851], ["Ta", 0.555, 0.4967, 0.8163], ["Ta", 0.4256, 0.8834, 0.8773], ["O", 0.5102, 0.2723, 0.6961], ["O", 0.2981, 0.9107, 0.9789], ["Sr", 0.326, 0.6459, 0.5281], ["O", 0.8818, 0.087, 0.5955], ["O", 0.2033, 0.2376, 0.8099], ["Sr", 0.9296, 0.0852, 0.9217], ["O", 0.0304, 0.408, 0.7823], ["O", 0.0953, 0.8373, 0.5979], ["Ta", 0.1564, 0.1027, 0.4618], ["Ta", 0.2385, 0.1408, 0.856], ["O", 0.0361, 0.1476, 0.7612], ["O", 0.0676, 0.0887, 0.5035], ["Sr", 0.7258, 0.2218, 0.6916], ["O", 0.0681, 0.7356, 0.6736], ["Ta", 0.7542, 0.7415, 0.7804], ["Sr", 0.9978, 0.5456, 0.8315], ["O", 0.1611, 0.6102, 0.49], ["O", 0.7837, 0.8893, 0.5503], ["O", 0.8608, 0.892, 0.4053], ["O", 0.6627, 0.6042, 0.8003], ["Ta", 0.7095, 0.9419, 0.8439], ["Ta", 0.3111, 0.6371, 0.8214], ["O", 0.6628, 0.7255, 0.7393], ["Ta", 0.797, 0.9638, 0.6243], ["O", 0.5992, 0.9412, 0.5022], ["O", 0.3475, 0.7906, 0.8362], ["Sr", 0.6921, 0.9843, 0.4448], ["O", 0.9586, 0.9352, 0.6478], ["O", 0.9605, 0.7181, 0.8766], ["Ta", 0.2492, 0.7748, 0.9535], ["Ta", 0.8579, 0.6564, 0.9113], ["O", 0.9834, 0.2704, 0.9608], ["Sr", 0.6409, 0.9248, 0.7187], ["O", 0.0941, 0.0904, 0.8729], ["O", 0.343, 0.8316, 0.5014], ["O", 0.5141, 0.182, 0.9611], ["O", 0.5042, 0.9697, 0.9182], ["O", 0.1404, 0.6544, 0.4084], ["O", 0.7395, 0.6977, 0.4228], ["Ta", 0.608, 0.0928, 0.9283], ["O", 0.4817, 0.1427, 0.7579], ["O", 0.8532, 0.761, 0.9514], ["Ta", 0.3853, 0.2412, 0.787], ["O", 0.0862, 0.8121, 0.9536], ["O", 0.9567, 0.7519, 0.5058], ["O", 0.2834, 0.369, 0.7597], ["Ta", 0.4188, 0.9701, 0.5007], ["O", 0.4738, 0.9856, 0.447], ["O", 0.6917, 0.1783, 0.4285], ["O", 0.7577, 0.7889, 0.8387], ["O", 0.0686, 0.4093, 0.8863], ["O", 0.5795, 0.5134, 0.4319], ["O", 0.8165, 0.7928, 0.6214], ["Ta", 0.1769, 0.3163, 0.6653], ["Sr", 0.0467, 0.7495, 0.7418], ["Ta", 0.991, 0.7714, 0.6307], ["O", 0.8502, 0.2898, 0.6444], ["O", 0.7768, 0.4204, 0.9521], ["O", 0.1651, 0.4263, 0.9478], ["O", 0.601, 0.5966, 0.9768], ["O", 0.7044, 0.9233, 0.7861], ["O", 0.3654, 0.5326, 0.9178], ["Sr", 0.1203, 0.8642, 0.8531], ["O", 0.3778, 0.3837, 0.4126], ["Sr", 0.1649, 0.9801, 0.6584], ["O", 0.8596, 0.2823, 0.9024], ["Ta", 0.0491, 0.4869, 0.5815], ["O", 0.303, 0.0865, 0.4919], ["Sr", 0.7912, 0.6725, 0.5511], ["Ta", 0.525, 0.6103, 0.9229], ["Ta", 0.9547, 0.2301, 0.612], ["O", 0.4359, 0.7228, 0.9591], ["O", 0.1912, 0.2516, 0.4394], ["O", 0.5025, 0.3673, 0.785], ["Ta", 0.9624, 0.4005, 0.9265], ["Ta", 0.6151, 0.9003, 0.5543], ["O", 0.0816, 0.3981, 0.629], ["O", 0.1696, 0.6785, 0.799], ["O", 0.5414, 0.9426, 0.8437], ["O", 0.0137, 0.0608, 0.4324], ["Sr", 0.9916, 0.9373, 0.5401], ["O", 0.8003, 0.4039, 0.4153], ["O", 0.9611, 0.5601, 0.9426], ["O", 0.2716, 0.1493, 0.7475], ["O", 0.7952, 0.1073, 0.7425], ["Ta", 0.2403, 0.4354, 0.9003], ["O", 0.4987, 0.7431, 0.8919]]}, "definitions": "The barrier for holes is the channel's valence edge less the insulator's, and that for electrons is the insulator's conduction edge less the channel's. By our own rule, the glass's valence edge passes over one filled level for every 20 anions, which in oxides usually puts it 0.2 to 0.7 eV under the highest, and with nitrogen can put it further. Its conduction edge passes over up to as many empty levels that are spread over fewer than ten atoms.", "run_times": ["r²SCAN and HSE06 on the channel's crystal in our DFT code (8 atoms): 44 s on 16 vCPUs (Intel Xeon).", "melt, quench and vibrations of the glass with PET-MAD, 6 runs (97 atoms): 880 to 2,720 s each on 4 vCPUs (AMD EPYC, Intel Xeon).", "r²SCAN relaxation of the glass in our DFT code, 6 runs (97 atoms): 278 to 784 s each on 16 vCPUs (AMD EPYC, Intel Xeon).", "levels of the glass in our DFT code, once with HSE06 and twice with dielectric-dependent PBE0, 6 runs (97 atoms): 227 to 385 s each on 16 vCPUs (AMD EPYC, Intel Xeon).", "melt and quench of the insulator on the channel with PET-MAD, 10 runs (226 atoms): 531 to 2,724 s each on 16 vCPUs (AMD EPYC, Intel Xeon).", "r²SCAN relaxation of the stack in our DFT code, 10 runs (226 atoms): 193 to 867 s each on 16 vCPUs (AMD EPYC, Intel Xeon)."]}